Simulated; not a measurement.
{"formula": "TbRuB2", "space_group": "Pnma", "property": "plasma frequency and Fermi velocity", "method": {"name": "r²SCAN", "program": "Our DFT code and BoltzTraP2 26.3.1", "known_error": "In our tests on 28 metals, its plasma frequencies missed the measured ones by 13% in the median and were mostly too high, most of all in the magnets Fe and FeSn, at 1.7 and 2.6 times the measured."}, "notes": ["BoltzTraP2 interpolated the bands from 432 irreducible k-points. The sums over the Fermi surface are at 300 K, without spin–orbit coupling. The plasma frequency is Drude's, unscreened. All electrons are taken to have one mean free path λ, which isn't calculated. Correlations that make electrons heavier are left out.", "The remaining notes are on the crystal's structure and ground state.", "Tb is calculated as trivalent, with its 4f electrons held in the core, so their moment and levels are left out. Its PAW file is pslibrary's, regenerated with an added f projector that was set by agreement with VASP."], "structure": {"cell": {"a": 5.899, "b": 5.318, "c": 6.364}, "sites": [["Tb", "4c", 0.0092, 0.25, 0.1624], ["Ru", "4c", 0.1827, 0.25, 0.6822], ["B", "8d", 0.1295, 0.5847, 0.4598]], "relaxed_in": "r²SCAN", "starting_structure": "a calculated one from the Materials Project"}, "values": {"plasma_frequency_eV": 2.27, "rms_fermi_velocity_1e5_m_per_s": 1.91, "resistivity_times_mean_free_path_1e-16_ohm_m2": 20.4, "lowest_plasma_frequency_eV": 2.17, "highest_plasma_frequency_eV": 2.35, "resistivity_times_mean_free_path_along_best_axis_1e-16_ohm_m2": 19.4, "resistivity_times_mean_free_path_along_worst_axis_1e-16_ohm_m2": 22.6}, "ground_state": {"method": "r²SCAN", "program": "our DFT code", "energy_above_hull_meV_per_atom": 3, "magnetic_order_without_4f_moments": "none"}, "notes_on_the_results": {"notes": ["The plasma frequency is 2.35 eV along b, 2.27 along a and 2.17 along c, with a root mean square of 2.27. On their own k-mesh, these sums have 0.67 states per eV and atom at the Fermi level.", "The resistivity times λ is 19.4 × 10⁻¹⁶ Ω m² along a, 19.6 along b and 22.6 along c, with a harmonic mean of 20.4."]}, "run_times": {"this_property": ["Our DFT code, r²SCAN single point with band energies, 5 runs (16 atoms, 240 k-points): from 12 s (bands at 75 k-points) to 22 s (bands at 432 k-points) on 16 vCPUs (AMD EPYC), summing to 78 s.", "BoltzTraP2, band interpolation and Boltzmann transport, 3 runs (16 atoms, 5 bands): from 4 s (75 irreducible k-points) to 5 s (432 irreducible k-points) on 4 vCPUs (AMD EPYC), summing to 13 s.", "Together these used 22 vCPU-minutes."]}}